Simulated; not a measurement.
{"formula": "Zr2OsPtSb2", "space_group": "I-42d", "property": "electric field gradients and quadrupole couplings", "method": {"name": "r²SCAN", "program": "dft", "known_error": "These runs use's own PAW data, which differ from the ground state's."}, "notes": ["The gradients are for atoms at rest. Vzz is the tensor's principal value of largest size. A coupling is the size of eQVzz/h, for the isotope's tabulated quadrupole moment Q (Stone, IAEA, INDC(NDS)-0833, 2021).", "Spin–orbit coupling is left out, which can move the gradients at and beside Os, Pt and Sb. In our tests it moved some heavy elements' by next to nothing, and Bi's in Bi₂Se₃ by over half.", "We haven't compared a gradient at Os with measurement, so the known error doesn't cover it.", "The remaining notes are on the crystal's structure and ground state.", "The gap in r²SCAN is typically 20 to 30% too narrow, by our tests."], "caution": "Some of these results are doubtful; see the notes after them.", "structure": {"cell": {"a": 6.363, "c": 12.701}, "sites": [["Zr", "8d", 0.249, 0.25, 0.125], ["Os", "4a", 0, 0, 0], ["Pt", "4b", 0, 0, 0.5], ["Sb", "8d", 0.7603, 0.25, 0.125]], "relaxed_in": "r²SCAN", "starting_structure": "a calculated one from the Open Quantum Materials Database"}, "values": {"sites": {"Zr": {"Vzz_1e21_V_per_m2": 2.39, "asymmetry": 0.99, "isotope": "91Zr", "quadrupole_coupling_size_MHz": 10.2, "highest_NQR_line_MHz": 2.7}, "Os": {"Vzz_1e21_V_per_m2": 1.11, "asymmetry": 0.0, "Vzz_axis": "along c", "isotope": "189Os", "quadrupole_coupling_size_MHz": 23.0, "highest_NQR_line_MHz": 11.5}, "Pt": {"Vzz_1e21_V_per_m2": null}, "Sb": {"Vzz_1e21_V_per_m2": -7.91, "asymmetry": 0.82, "isotope": "121Sb", "quadrupole_coupling_size_MHz": 104, "highest_NQR_line_MHz": 28.3}}}, "ground_state": {"method": "r²SCAN", "program": "dft", "energy_above_hull_meV_per_atom": 0, "magnetic_order": "none"}, "notes_on_the_results": {"notes": ["In 10²¹ V/m², Vzz comes out as −1.05 (asymmetry 0.00) at Pt. That isn't given as a value, since it's what is left of large parts that cancel, on which our codes have disagreed.", "By Löwdin's projections in the DFT code, Os's d orbitals hold 7.32 electrons, and dxy + dx²−y² − (dxz + dyz)/2 − dz² is +0.02, with z along the axis of Vzz. These counts move charge from anions to cations, so they compare only between sites with like neighbours, and to about 0.03 electron. A positive imbalance makes Vzz more positive, but uneven p orbitals, which aren't counted, often outweigh it.", "Where the asymmetry is near 1, Vzz's sign and axis say little."]}, "run_times": {"this_property": ["r²SCAN single point with electric field gradients (12 atoms, 147 k-points): 27 s on 4 vCPUs (Intel Xeon).", "r²SCAN single point (12 atoms, 147 k-points): 27 s on 4 vCPUs (AMD EPYC).", "Together these used 3.6 vCPU-minutes."]}}